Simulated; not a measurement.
{"material": "amorphous SiO₂/largely crystalline HfO₂ with an oxide layer of 75% Ce and 25% Nb", "family": "dipole layers between amorphous silica and largely crystalline hafnia", "design": {"dopant": "Nb", "codopant": "Ce", "share": 75}, "added_cations_1e14_per_cm2": {"Ce": 5.44, "Nb": 1.81}, "method": "Learned potentials made this structure. NEP89 quenched the two films, and PET-MAD relaxed them, and then, with every mass set to 25 u, melted the middle of the stack at 5000 K, held it at 3200 K for 4.5 ps, cooled it to 1400 K in 9 ps and then to 100 K, and relaxed it. r²SCAN at 500 eV (PAW, Γ point, dipole correction) then relaxed it for up to 12 steps, towards 0.12 eV/Å. Atoms tagged 0 stayed where the potentials put them, and those tagged 2 moved as one body. The undoped stacks' and crystalline oxides' values were calculated beforehand in the DFT code, with the same PAW files. A threshold shift is the vacuum step of a blank, which is the same stack with a layer of HfO₂, less this stack's.", "check_against_measurements": "This method missed its check: for six elements, differences between mean shifts were 0.32 V off, where 0.25 was allowed and predicting no change gives 0.44. That supports a large change's direction, and not its size. The other quantities are unchecked. No measured shift was compared for Ce. No measured shift was compared for Nb.", "limits": "There is no silicon channel, gate metal or fixed charge, and the layer was put at the interface by hand. The potentials have no explicit long-range electrostatics. PET-MAD's energies favour large dipoles more than r²SCAN's do, so it probably exaggerates differences between layers. The slab's free faces can set its gap. The melt's height is fixed by an assumed volume for each oxide, which the added thickness mostly repeats.", "note": "This is one small glass. Its step scatters from glass to glass by 0.6 to 1.2 V, depending on the layer, so only the mean of many is a prediction. A state's shares are as the DFT code divides it among the atoms, and another division would give other shares.", "zero_of_the_shifts": "The blank only adds HfO₂ to HfO₂, which should shift nothing, yet its vacuum step lies 0.26 ± 0.05 V from that of the stack with no layer, for an unknown cause. So the zero of these shifts is unsure by about that much, and those from the blank were mostly more negative than the measured ones.", "threshold_shift_of_all_cells_V": {"mean": -0.548, "standard_error": 0.058, "cells": 121, "mean_from_the_stack_with_no_layer": -0.285}, "r2SCAN": {"vacuum_step_hafnia_less_silica_eV": -0.137, "slab_gap_eV": 0.569, "highest_filled_state_shares": {"O": 0.95, "Si": 0.0, "Hf": 0.04, "Nb": 0.0, "Ce": 0.0}, "lowest_empty_state_shares": {"O": 0.03, "Si": 0.0, "Hf": 0.0, "Nb": 0.0, "Ce": 0.97}, "threshold_shift_V": -1.49, "largest_force_left_eV_per_angstrom": 0.364, "dopants": {"Ce": {"effective_coordination_number": 4.67, "oxygen_bond_angstrom": 2.229, "share_of_its_oxygens_on_Si": 0.38, "share_of_its_oxygens_on_Hf": 0.66}, "Nb": {"effective_coordination_number": 4.72, "oxygen_bond_angstrom": 1.926, "share_of_its_oxygens_on_Si": 0.27, "share_of_its_oxygens_on_Hf": 0.82}}, "Si_O_Si_bridges": 40, "oxygens_on_one_Si": 16, "O_O_bonds": 0}, "structure_from_the_learned_potentials": {"cell_angstrom": [10.5, 10.5, 30.0], "elements": "O O O Si O Si Si Si O O O O O O Si O Si Si O O O O O O Si O Si O O Si Si Si O Si O O O Si Si O O O O O O O O Si O O O Si O Si O O O O O O Si O Si O Si O Si O Si O Si O O O O O O O Hf O O O O O O Hf Hf Hf O Hf O Hf O O Hf O O O O O O O O O O Hf O O Hf O O O O Hf O Hf Hf O O O O Hf O Hf O O Hf O O O Hf Hf O O Hf Hf Hf Hf O Hf Hf O O Hf O Nb O O O O O O O O O Ce Ce O O Ce O O O Ce Ce O Ce Nb O", "tags": "1010001111111110011110001100010101011111001110111010111000000010011100001121121121221222111112221212112112221122111122222121122111112122222122211111111111111111111111111", "positions_angstrom": [[2.723, 1.24, 14.342], [4.009, 0.845, 5.99], [0.146, 0.613, 15.428], [4.506, 9.771, 6.105], [3.148, 3.468, 6.458], [2.521, 4.906, 7.054], [3.314, 4.926, 9.995], [9.254, 2.94, 9.467], [3.777, 9.299, 12.366], [9.922, 5.804, 10.776], [9.033, 0.572, 11.338], [8.576, 7.238, 12.578], [2.023, 5.641, 10.579], [0.908, 5.786, 15.185], [4.67, 10.184, 11.351], [4.399, 2.02, 8.35], [7.486, 9.611, 6.296], [4.208, 2.156, 9.969], [6.88, 8.349, 14.308], [5.53, 2.515, 10.864], [9.894, 2.6, 12.684], [7.993, 0.663, 6.155], [10.472, 0.589, 6.54], [8.596, 8.468, 5.882], [5.835, 6.656, 10.49], [8.349, 4.809, 12.681], [9.773, 7.464, 6.438], [3.448, 8.718, 5.394], [9.188, 4.302, 8.568], [9.558, 9.96, 15.144], [3.411, 1.947, 7.053], [8.456, 3.228, 12.294], [0.634, 7.739, 5.549], [10.372, 1.485, 11.545], [2.069, 1.305, 7.711], [9.592, 9.673, 13.569], [0.987, 6.628, 12.704], [8.517, 6.002, 11.54], [0.826, 6.54, 11.109], [8.229, 3.219, 10.68], [2.666, 6.396, 6.346], [0.243, 10.16, 8.935], [8.827, 8.648, 10.18], [3.691, 0.752, 10.606], [1.128, 0.622, 12.032], [9.349, 5.873, 6.365], [5.715, 9.714, 10.139], [0.033, 7.854, 17.188], [0.836, 7.984, 10.375], [8.902, 1.745, 8.434], [3.165, 3.346, 10.287], [9.834, 4.478, 7.079], [4.668, 5.536, 10.623], [5.769, 2.094, 12.437], [0.121, 2.414, 10.204], [1.863, 9.152, 7.234], [10.144, 7.732, 8.015], [6.03, 9.548, 5.524], [9.42, 3.087, 6.274], [0.948, 4.583, 7.228], [9.185, 1.55, 6.833], [3.348, 5.159, 8.411], [1.877, 6.244, 14.017], [7.209, 9.273, 7.859], [2.166, 7.961, 6.12], [5.774, 0.427, 12.357], [10.224, 8.658, 9.369], [7.302, 5.958, 10.489], [1.078, 0.036, 7.595], [4.611, 9.432, 7.703], [5.838, 8.989, 8.657], [5.655, 7.423, 9.046], [2.496, 10.459, 16.914], [8.243, 9.808, 20.274], [1.661, 4.39, 24.554], [1.83, 9.688, 19.549], [1.364, 4.946, 18.316], [4.1, 0.881, 24.604], [3.242, 3.191, 14.716], [9.568, 5.912, 19.638], [1.696, 2.643, 22.597], [4.741, 8.68, 15.766], [1.66, 0.89, 24.55], [6.913, 7.884, 24.554], [8.299, 2.423, 19.91], [5.538, 4.384, 23.08], [0.29, 4.387, 23.078], [8.206, 6.133, 24.178], [6.194, 2.635, 18.397], [6.278, 2.739, 20.371], [9.829, 6.385, 17.024], [6.603, 9.038, 16.33], [4.043, 2.753, 19.93], [4.103, 4.383, 24.604], [5.537, 0.882, 23.082], [9.351, 0.886, 24.606], [10.2, 8.583, 15.779], [1.698, 9.635, 22.596], [7.112, 2.595, 16.084], [9.354, 4.385, 24.604], [1.524, 3.069, 15.998], [7.59, 4.939, 17.897], [9.669, 2.638, 22.788], [2.969, 5.029, 13.853], [0.338, 0.941, 20.908], [8.204, 9.633, 24.18], [9.674, 9.638, 22.79], [4.421, 2.633, 22.791], [10.161, 9.6, 20.045], [1.821, 2.243, 18.866], [6.948, 6.136, 22.595], [9.672, 6.135, 22.785], [5.218, 8.061, 21.012], [3.198, 4.017, 18.578], [0.425, 4.162, 20.902], [1.053, 1.338, 17.1], [8.203, 2.635, 24.181], [4.423, 9.632, 22.788], [6.949, 9.629, 22.597], [6.912, 4.387, 24.551], [1.662, 7.884, 24.548], [0.188, 4.52, 16.594], [1.699, 6.132, 22.592], [1.029, 5.966, 20.284], [4.179, 7.709, 18.567], [4.423, 6.133, 22.788], [0.287, 0.888, 23.081], [4.216, 10.282, 19.226], [5.686, 0.86, 20.949], [5.755, 4.587, 20.899], [6.316, 9.533, 20.092], [10.277, 2.562, 19.803], [9.354, 7.883, 24.601], [10.153, 0.558, 18.416], [0.29, 7.884, 23.076], [5.541, 7.882, 23.081], [2.954, 6.132, 24.176], [2.953, 2.634, 24.179], [4.103, 7.882, 24.605], [6.05, 4.163, 16.76], [2.954, 9.631, 24.178], [6.946, 2.633, 22.598], [6.91, 0.884, 24.551], [4.971, 6.328, 19.983], [6.605, 10.066, 18.079], [3.018, 9.103, 18.198], [3.065, 5.532, 20.073], [7.241, 2.45, 12.977], [9.959, 2.926, 17.728], [0.395, 7.836, 20.89], [5.799, 7.571, 11.834], [8.138, 10.342, 15.821], [9.017, 4.48, 15.426], [4.072, 3.483, 16.51], [1.569, 7.837, 17.605], [8.027, 9.363, 12.041], [7.917, 1.544, 17.61], [6.192, 5.525, 15.196], [2.662, 7.66, 14.285], [8.254, 6.228, 14.855], [7.549, 7.426, 16.772], [9.61, 8.384, 18.416], [4.719, 2.734, 13.453], [2.988, 0.974, 20.514], [1.915, 10.073, 13.672], [4.906, 5.1, 18.277], [4.878, 7.569, 13.938], [8.274, 6.526, 18.505], [6.864, 7.33, 19.418]]}, "structure_after_r2SCAN": {"cell_angstrom": [10.5, 10.5, 30.0], "elements": "O O O Si O Si Si Si O O O O O O Si O Si Si O O O O O O Si O Si O O Si Si Si O Si O O O Si Si O O O O O O O O Si O O O Si O Si O O O O O O Si O Si O Si O Si O Si O Si O O O O O O O Hf O O O O O O Hf Hf Hf O Hf O Hf O O Hf O O O O O O O O O O Hf O O Hf O O O O Hf O Hf Hf O O O O Hf O Hf O O Hf O O O Hf Hf O O Hf Hf Hf Hf O Hf Hf O O Hf O Nb O O O O O O O O O Ce Ce O O Ce O O O Ce Ce O Ce Nb O", "tags": "1010001111111110011110001100010101011111001110111010111000000010011100001121121121221222111112221212112112221122111122222121122111112122222122211111111111111111111111111", "positions_angstrom": [[2.907, 1.606, 14.115], [4.009, 0.845, 5.99], [0.182, 0.998, 15.091], [4.506, 9.771, 6.105], [3.148, 3.468, 6.458], [2.521, 4.906, 7.054], [3.353, 4.93, 9.993], [9.293, 2.938, 9.452], [3.879, 9.358, 12.371], [9.999, 5.847, 10.772], [9.122, 0.635, 11.283], [8.562, 7.314, 12.491], [2.121, 5.708, 10.628], [1.241, 5.908, 15.069], [4.709, 10.263, 11.336], [4.399, 2.02, 8.35], [7.486, 9.611, 6.296], [4.223, 2.194, 9.952], [6.796, 8.703, 14.113], [5.581, 2.564, 10.776], [9.981, 2.69, 12.63], [7.993, 0.663, 6.155], [10.472, 0.589, 6.54], [8.596, 8.468, 5.882], [5.877, 6.618, 10.452], [8.367, 4.879, 12.611], [9.773, 7.464, 6.438], [3.448, 8.718, 5.394], [9.188, 4.302, 8.568], [9.666, 10.255, 14.964], [3.411, 1.947, 7.053], [8.53, 3.295, 12.263], [0.634, 7.739, 5.549], [10.467, 1.541, 11.526], [2.069, 1.305, 7.711], [9.505, 9.721, 13.476], [1.042, 6.838, 12.653], [8.563, 6.058, 11.474], [0.892, 6.614, 11.069], [8.278, 3.238, 10.659], [2.666, 6.396, 6.346], [0.243, 10.16, 8.935], [8.834, 8.663, 10.146], [3.711, 0.791, 10.59], [1.191, 0.676, 12.071], [9.349, 5.873, 6.365], [5.748, 9.739, 10.14], [0.225, 8.146, 16.962], [0.893, 8.023, 10.293], [8.902, 1.745, 8.434], [3.16, 3.357, 10.303], [9.834, 4.478, 7.079], [4.766, 5.451, 10.556], [5.841, 2.228, 12.362], [0.188, 2.449, 10.158], [1.863, 9.152, 7.234], [10.144, 7.732, 8.015], [6.03, 9.548, 5.524], [9.42, 3.087, 6.274], [0.948, 4.583, 7.228], [9.185, 1.55, 6.833], [3.348, 5.159, 8.411], [2.056, 6.52, 13.875], [7.209, 9.273, 7.859], [2.166, 7.961, 6.12], [5.765, 0.562, 12.338], [10.231, 8.67, 9.345], [7.374, 5.998, 10.401], [1.078, 0.036, 7.595], [4.611, 9.432, 7.703], [5.838, 8.989, 8.657], [5.655, 7.423, 9.046], [2.455, 10.573, 16.346], [8.456, 10.155, 19.968], [1.795, 4.738, 24.211], [1.993, 10.091, 19.045], [1.486, 5.188, 18.075], [4.234, 1.229, 24.261], [3.328, 3.555, 14.502], [9.731, 6.242, 19.304], [1.83, 2.992, 22.254], [4.729, 9.014, 15.821], [1.794, 1.238, 24.207], [7.047, 8.233, 24.212], [8.456, 2.742, 19.622], [5.672, 4.733, 22.738], [0.423, 4.735, 22.735], [8.34, 6.482, 23.835], [6.349, 2.982, 18.114], [6.443, 3.042, 20.092], [9.986, 6.714, 16.669], [6.669, 9.388, 16.147], [4.181, 3.017, 19.63], [4.237, 4.731, 24.262], [5.671, 1.231, 22.739], [9.484, 1.234, 24.263], [10.547, 9.026, 15.621], [1.832, 9.983, 22.253], [7.239, 2.9, 15.803], [9.487, 4.733, 24.261], [1.639, 3.307, 15.762], [7.77, 5.317, 17.467], [9.803, 2.986, 22.445], [3.272, 5.453, 13.597], [0.508, 1.277, 20.56], [8.338, 9.981, 23.837], [9.808, 9.986, 22.448], [4.555, 2.981, 22.448], [10.366, 9.933, 19.712], [1.969, 2.509, 18.541], [7.082, 6.484, 22.252], [9.806, 6.484, 22.442], [5.348, 8.406, 20.685], [3.353, 4.314, 18.322], [0.561, 4.533, 20.588], [1.18, 1.561, 16.822], [8.337, 2.983, 23.838], [4.556, 9.98, 22.445], [7.083, 9.978, 22.254], [7.046, 4.735, 24.208], [1.796, 8.232, 24.205], [0.319, 4.773, 16.397], [1.833, 6.48, 22.249], [1.215, 6.328, 19.962], [4.274, 7.928, 18.307], [4.557, 6.481, 22.445], [0.421, 1.237, 22.738], [4.35, 10.565, 18.714], [5.804, 1.154, 20.586], [5.902, 4.884, 20.577], [6.551, 9.844, 19.867], [10.433, 2.935, 19.54], [9.488, 8.232, 24.258], [10.255, 0.813, 18.045], [0.424, 8.232, 22.733], [5.675, 8.231, 22.738], [3.088, 6.48, 23.834], [3.086, 2.983, 23.836], [4.236, 8.23, 24.262], [6.174, 4.428, 16.537], [3.088, 9.98, 23.836], [7.08, 2.982, 22.255], [7.044, 1.232, 24.208], [5.112, 6.626, 19.744], [6.783, 10.418, 17.86], [3.271, 9.325, 17.717], [3.22, 5.811, 19.802], [7.332, 2.467, 12.914], [10.073, 3.189, 17.48], [0.578, 8.191, 20.547], [5.798, 7.516, 11.797], [8.247, 10.628, 15.63], [9.208, 4.749, 15.145], [4.176, 3.804, 16.264], [1.724, 8.012, 17.481], [8.007, 9.481, 11.949], [8.093, 1.854, 17.339], [6.249, 5.867, 14.978], [2.738, 7.946, 14.251], [8.342, 6.474, 14.693], [7.691, 7.807, 16.48], [9.731, 8.672, 18.128], [4.86, 3.044, 13.323], [3.125, 1.194, 20.117], [2.121, 10.318, 13.811], [5.055, 5.4, 18.028], [4.944, 7.697, 13.873], [8.43, 6.883, 18.211], [7.01, 7.64, 19.131]]}, "run_times": ["melt and quench of 2 cells with the learned potential PET-MAD, 64 runs (169 atoms): 2,095 to 5,695 s each on 4 vCPUs (AMD EPYC, Intel Xeon).", "r²SCAN relaxation, 127 runs (169 atoms): 546 to 6,864 s each on 16 vCPUs (AMD EPYC, Intel Xeon).", "HSE06 single point, 4 runs (169 atoms): 672 to 1,962 s each on 16 vCPUs (AMD EPYC, Intel Xeon).", "r²SCAN relaxation, with no result as it passed its time limit: 21,604 s on 16 vCPUs (Intel Xeon)."]}